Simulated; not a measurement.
{"formula": "Fe3P", "space_group": "I-4", "property": "the elastic constants, and the bulk, shear and Young's moduli", "method": {"name": "small strains, starting from the crystal as relaxed in MS2", "program": "VASP 6.6.1", "run_in": "MS2", "as_run": ["VASP strained the relaxed crystal, in MS2."], "in_general": "The cell is strained slightly along each independent direction, its atoms are relaxed, and the elastic constants are read from the stresses, in the ground state's own method and magnetic order. The moduli are Hill's means for a dense polycrystal at 0 K. They say how a perfect crystal gives at first, and nothing of when it yields or breaks. Our DFT code, VASP or ABINIT gives the forces and stresses, and our own scripts fit the constants to them. Outside our DFT code they also relax the atoms, and they correct VASP's stress for its cutoff."}, "notes": ["VASP strained the relaxed crystal, in MS2."], "values": {"bulk_modulus_in_GPa": null, "shear_modulus_in_GPa": null, "Young's_modulus_in_GPa": null}, "structure": {"cell": {"a": 8.997, "c": 4.334}, "sites": [["Fe", "8g", 0.011, 0.1405, 0.2424], ["Fe", "8g", 0.0844, 0.5993, 0.0267], ["Fe", "8g", 0.186, 0.7157, 0.497], ["P", "8g", 0.0261, 0.213, 0.7431]], "relaxed_in": "MS2", "starting_structure": "a calculated one from the Materials Project"}, "notes_on_the_results": {"notes": ["Stiffness: no result. A strained cell's calculation didn't finish."]}, "run_times": {"this_calculation": ["VASP, check of an input that wasn't run, unfinished: 2 s on 16 vCPUs (AMD EPYC).", "VASP, MS2 single point, with its SCF unconverged (32 atoms, 80 k-points, spin-polarised, light settings): 12 h on 16 vCPUs (AMD EPYC).", "The learned potential PET-OMat, finite-difference Hessian to precondition DFT's relaxation (16 atoms): 12 s on 4 vCPUs (AMD EPYC).", "VASP, MS2 relaxation in a fixed cell for the elastic constants, unfinished (16 atoms, 10×10×10 k-mesh, spin-polarised): 10 h on 32 vCPUs (AMD EPYC).", "Together these used 508 vCPU-hours."]}}